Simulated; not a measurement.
{"formula": "Mg4AgAu", "space_group": "C2/m", "property": "Bader charges", "method": {"name": "r²SCAN, with Bader's analysis of the density", "program": "our DFT code", "known_error": "In our tests on over 100 crystals, our DFT code's and VASP's mean charges of an element differed by 0.01 e in the median, and by about 0.3 e at most, in perchlorates, where our DFT code's match a calculation with all the electrons."}, "notes": ["A Bader charge is not an oxidation state: in a salt it's usually smaller, and in an alloy it also counts how the atoms share the space.", "Our own script averages the atoms' charges, and gives any maximum of the density on a bond between two like atoms of a non-metal or metalloid to those atoms.", "Electrons between the atoms, as in an electride, count as an atom's unless the density has a maximum there.", "The values leave out spin–orbit coupling."], "values": {"mean_charges_e": {"Mg": 1.42, "Ag": -2.61, "Au": -3.08}, "mean_basin_volumes_Å3": {"Mg": 7.7, "Ag": 40.3, "Au": 42.6}}, "structure": {"cell": {"a": 10.298, "b": 3.474, "c": 6.728, "beta": 109}, "sites": [["Mg", "4i", 0.3456, 0, 0.1776], ["Mg", "4i", 0.3485, 0, 0.6693], ["Ag", "2a", 0, 0, 0], ["Au", "2c", 0, 0, 0.5]], "relaxed_in": "r²SCAN", "starting_structure": "a calculated one from the Alexandria database"}, "ground_state": {"method": "r²SCAN", "program": "our DFT code", "energy_above_hull_meV_per_atom": 62, "magnetic_order": "none"}, "run_times": {"this_property": ["Our DFT code, r²SCAN single point with Bader charges (6 atoms, 784 k-points): 26 s on 4 vCPUs (AMD EPYC)."]}}